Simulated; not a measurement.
{"formula": "K3Mn(CO3)(PO4)", "space_group": "P2_1/m", "property": "relaxed structure and formation energy", "method": {"name": "r²SCAN+U (U = 1.7 eV on Mn)", "program": "dft", "known_error": "On oxides and halides with a U in our tests, it missed measured formation enthalpies by 0.03 eV per atom and volumes by 1% on average. Its competing phases and elements may have used any of our builds. Put on one zero, their energies agreed within 0.13 meV per atom in nine of ten, but about one magnetic run in fifty ended in another state."}, "notes": ["The hull is built from a list of measured and predicted phases of these elements, in the same method. Most of those were relaxed by a learned potential and then loosely by DFT, which in a few left the potential's cell as it was.", "The energies of the metals with a U, and of O₂, F₂ and Cl₂, each have a shift that is fitted to measured formation enthalpies.", "A label such as K1 counts that element's sites, in the structure's order.", "The formation energy is relative to bcc K, Mn's fitted energy, graphite, black P (measured enthalpies usually start from red P or else from white P, which lies higher) and O₂'s fitted energy.", "Our list of phases has no other structure of this formula, so none was compared.", "The relaxed crystal is itself among the listed phases, one from the Materials Project.", "Its gap is called direct or indirect in the zone of the magnetic cell, which is twice as large as the crystal's primitive cell and folds its bands.", "In our tests on oxides of divalent Mn or Ni, the gap in r²SCAN with a U was mostly too narrow, by up to 1.8 eV.", "r²SCAN+U can choose the wrong magnetic order, or give one to a crystal that really has none."], "structure": {"cell": {"a": 5.643, "b": 6.937, "c": 9.572, "beta": 90.44}, "sites": [["K", "2e", 0.2436, 0.25, 0.4279], ["K", "4f", 0.2571, 0.5082, 0.7823], ["Mn", "2e", 0.7623, 0.25, 0.8565], ["C", "2e", 0.7458, 0.25, 0.5775], ["P", "2e", 0.2687, 0.25, 0.0829], ["O", "2e", 0.0847, 0.25, 0.9635], ["O", "2e", 0.5519, 0.25, 0.6496], ["O", "2e", 0.5204, 0.25, 0.0194], ["O", "2e", 0.7403, 0.25, 0.4437], ["O", "2e", 0.9451, 0.25, 0.6456], ["O", "4f", 0.2394, 0.0694, 0.1754]], "relaxed_in": "r²SCAN+U (U = 1.7 eV on Mn)", "before_relaxation": {"source": "a calculated one from the Materials Project", "space_group": "P2_1/m", "cell": {"a": 5.672, "b": 7.048, "c": 9.766, "beta": 90.94}, "sites": [["K", "2e", 0.2379, 0.25, 0.4213], ["K", "4f", 0.2586, 0.5087, 0.7693], ["Mn", "2e", 0.7749, 0.25, 0.8638], ["C", "2e", 0.7416, 0.25, 0.5822], ["P", "2e", 0.2852, 0.25, 0.0775], ["O", "2e", 0.1243, 0.25, 0.9473], ["O", "2e", 0.5492, 0.25, 0.6537], ["O", "2e", 0.5495, 0.25, 0.0336], ["O", "2e", 0.7328, 0.25, 0.4493], ["O", "2e", 0.9439, 0.25, 0.6481], ["O", "4f", 0.2391, 0.0705, 0.1671]]}}, "values": {"formation_energy_eV_per_atom": -2.272, "energy_above_hull_meV_per_atom": 0, "band_gap_eV": 4.08, "gap_is_direct": true, "least_direct_gap_eV": 4.08, "density_g_per_cm3": 2.9, "volume_Å3_per_atom": 14.41, "magnetic_order": "antiferromagnetic", "kind_of_order_is_decided_in_this_method": true, "net_moment_μB_per_formula_unit": 0.0, "dimensions_of_bonding": 3, "is_polar": false, "nearest_neighbours_Å": {"C–O": 1.28, "P–O": 1.54, "Mn–O": 2.08, "K–O": 2.68}, "neighbours": {"K1": "6 O at 2.69 to 2.85 Å and 4 C (1 at 3.16, 1 at 3.17 and 2 at 3.47 Å)", "K2": "8 O at 2.68 to 3.24 Å [1 more O at 3.54 Å]", "Mn": "6 O at 2.08 to 2.30 Å [MnO₆ octahedron, uneven bonds, angles 58 to 108°]", "C": "3 O (1 at 1.28 and 2 at 1.30 Å) and 4 K (1 at 3.16, 1 at 3.17 and 2 at 3.47 Å)", "P": "4 O (3 at 1.54 and 1 at 1.55 Å)", "O1": "1 P at 1.54 Å, 1 Mn at 2.08 Å (P–O–Mn 161°) and 2 K at 2.68 Å", "O2 and O5": "1 C at 1.30 Å, 1 Mn at 2.27 to 2.30 Å (C–O–Mn 91 to 93°) and 3 K at 2.69 to 2.83 Å", "O3": "1 P at 1.55 Å, 1 Mn at 2.08 Å (P–O–Mn 155°) and 4 K (2 at 2.82 and 2 at 3.24 Å)", "O4": "1 C at 1.28 Å and 4 K (2 at 2.74, 1 at 2.81 and 1 at 2.85 Å)", "O6": "1 P at 1.54 Å, 1 Mn at 2.24 Å (P–O–Mn 137°) and 3 K (1 at 2.72, 1 at 2.87 and 1 at 2.90 Å)"}, "shortest_distances_of_other_pairs_Å": {"K–P": 3.31, "K–K": 3.36, "K–Mn": 3.4}, "lowest_mixture_of_other_formulas": [{"formula": "KMnPO4", "space_group": "P-1", "share_of_atoms": 0.538, "formation_energy_eV_per_atom": -2.489, "structure_is_from": "the Materials Project"}, {"formula": "K2CO3", "space_group": "P2_1/c", "share_of_atoms": 0.462, "formation_energy_eV_per_atom": -1.988, "structure_is_from": "the Materials Project"}], "energy_above_that_mixture_meV_per_atom": -14}, "notes_on_the_results": {"notes": ["DFT reaches this structure both by itself and after a learned potential has taken the relaxation's first steps. No distortion of lower symmetry was looked for, except any that an order of spins or orbitals brings, so the crystal may be unstable against one.", "Through its 6 O, Mn shares an edge with 1 C, and corners with 4 P. Through its 3 O, C shares an edge with 1 Mn. Through its 4 O, P shares corners with 4 Mn. That count leaves out K.", "Occupations of the d shells' natural orbitals, out of 1 for each spin, with U = 1.7 eV on Mn: Mn, majority 1.00 × 3, 0.99 × 2 and minority 0.08 × 2, 0.03 × 2, 0.02."]}, "run_times": {"relaxation_and_ground_state": ["The learned potential PET-OMat, first guess at the structure, which DFT may not use (26 atoms): 9 s on 4 vCPUs (Intel Xeon).", "r²SCAN+U single point, 5 runs (26 atoms, 24 k-points, spin-polarised): from 41 s to 48 s (light settings) on 4 vCPUs (Intel Xeon), summing to 3.6 min.", "r²SCAN+U single point, 12 runs (spin-polarised): from 7 s (52 atoms, 12 k-points, light settings) to 83 s (52 atoms, 60 k-points) on 16 vCPUs, summing to 5.1 min.", "r²SCAN+U relaxation, 2 runs (26 atoms, spin-polarised, 6 steps): 12 s (18 k-points) and 50 s (24 k-points) on 16 vCPUs (Intel Xeon).", "r²SCAN+U single point with band energies, 2 runs (52 atoms, 60 k-points, spin-polarised): 51 s (bands at 30 k-points) and 2.7 min (bands at 88 k-points) on 16 vCPUs.", "Together these used 2.8 vCPU-hours."]}}